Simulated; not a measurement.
{"formula": "MgNiSnO4", "space_group": "Imma", "property": "band gap and magnetic moments under pressure", "method": {"name": "r²SCAN+U (U = 2.4 eV on Ni), from cells of slightly less and more volume with the shape and atoms relaxed, at 0 K", "program": "dft", "known_error": "In our tests of r²SCAN on nine mostly stiff crystals without moments, the gap's dE/d ln V was on average 1.0 eV from the measured one and its dE/dP 7 meV per GPa, though a soft crystal's error per GPa can be many times that, and those tests say nothing of a magnet's slopes."}, "notes": ["The slopes leave out spin–orbit coupling, which can change them.", "The remaining notes are on the crystal's structure and ground state.", "In our tests on oxides of divalent Mn or Ni, the gap in r²SCAN with a U was mostly too narrow, by up to 1.8 eV.", "r²SCAN+U can choose the wrong magnetic order, or give one to a crystal that really has none."], "values": {"gap_slope_with_pressure_meV_per_GPa": 18.7, "gap_slope_with_log_volume_eV": -2.95, "least_direct_gap_slope_with_log_volume_eV": -2.95, "log_moment_slope_with_log_volume": 0.01, "hydrostatic_bulk_modulus_GPa": 158}, "structure": {"cell": {"a": 6.034, "b": 6.218, "c": 8.562}, "sites": [["Mg", "4e", 0, 0.25, 0.6344], ["Ni", "4c", 0.25, 0.25, 0.25], ["Sn", "4a", 0, 0, 0], ["O", "8h", 0, 0.0173, 0.2369], ["O", "8i", 0.2327, 0.25, 0.0035]], "relaxed_in": "r²SCAN+U (U = 2.4 eV on Ni)", "starting_structure": "a calculated one from the Alexandria database"}, "ground_state": {"method": "r²SCAN+U", "program": "dft", "energy_above_hull_meV_per_atom": 12, "band_gap_eV": 2.17, "band_gap_with_spin_orbit_eV": 2.17, "magnetic_order": "antiferromagnetic"}, "notes_on_the_results": {"notes": ["With 2% less and more volume (steps of 0.02 in ln V), and the shape and atoms relaxed, in the same magnetic order, the pressure changes by +3.29 and −3.01 GPa, which is a bulk modulus of 158 GPa. Each 1% of volume changes a by 0.38%, b by 0.26% and c by 0.36%.", "The r²SCAN+U gap changes by +60 meV when squeezed and by −58 meV when stretched, so dE/d ln V is −2.95 eV and dE/dP is 18.7 meV per GPa.", "The gap stays direct, so the least direct gap has nearly the same slope.", "The integral of the spin density's size, which is 0.29 μB per atom, changes by −0.01% when squeezed and by +0.01% when stretched, so d ln m/d ln V is 0.01."]}, "run_times": {"this_property": ["r²SCAN+U relaxation in a fixed cell, 6 runs (28 atoms, 108 k-points, spin-polarised): from 23 s (2 steps) to 49 s (4 steps) on 16 vCPUs (AMD EPYC), summing to 3.5 min.", "r²SCAN+U single point with band energies, 3 runs (28 atoms, 108 k-points, bands at 47 k-points, spin-polarised): 31 to 44 s each on 16 vCPUs (AMD EPYC), summing to 1.8 min.", "Together these used 85 vCPU-minutes."]}}